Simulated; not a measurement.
{"material": "amorphous Al₅₄La₃₁Si₁₅ oxide", "family": "amorphous high-κ oxides", "design": {"base": "Al", "second": "La", "second_percent": 31, "third": "Si", "third_percent": 15, "fourth": null, "fourth_percent": 0, "nitrogen": 0}, "nominal_atomic_percent": {"Al": 20.97, "La": 12.04, "O": 61.17, "Si": 5.83}, "method": "One cell of this glass, which learned potentials quenched from the melt and DFT then relaxed. One cell's values scatter about the glass's. Springs kept the hot anions from pairing. So fast a quench leaves more disorder than a real glass has, and the composition may really crystallise or unmix. VASP then calculated the cells in r²SCAN+rVV10 at one k-point, without spin. A learned potential proposes how the ions follow a strain or a field, and directions in which it slides are pinned. That can leave one cell's modulus a fifth too high. The moduli are Voigt's averages, an upper bound. Neighbours are counted within 1.32 times the cation's usual distance to its three nearest anions, and their means are over the cations. The mean bond length averages each kind of bond's median. The formation energy is from the elements' crystals and molecules, with no correction. The electrons' responses are plain r²SCAN's. The spectrum is of independent electrons on a finer mesh, with the empty bands raised by HSE06's shift. Tauc's line is fitted where α is 30,000 to 200,000 per cm, and no gap is given where it ends well below the cells' lowest transitions. The index is at 633 nm, from ε∞ in a finite field, with that spectrum's dispersion.", "check_against_measurements": {"summary": "Against measurements on dense films and bulk glasses of oxides and oxynitrides, this method's mean error, and its root-mean-square error in a change, were: density 1% low and 5% (45 cases); Young's modulus 18% low and 21% (29 cases); index 1% high and 3% (34 cases); dielectric constant κ 3% low and 37% (76 cases); Tauc gap 13% low and 23% (31 cases, and 1 with no value). Over amorphous materials of all sorts, they were 1% high and 2% for 50 bond lengths, and 1% high and 13% for 53 coordination numbers. No formation energy or thermal conductivity was compared.", "properties": {"density": {"bar": "met", "least_change_taken_as_resolved": "12%"}, "Young's modulus": {"bar": "missed, with an error in a change of 21% (23% among films), against a bar of 11% and 64% for predicting no change", "least_change_taken_as_resolved": "26%"}, "refractive index": {"bar": "missed, with an error in a change of 4.1% among films, against a bar of 3.5% and 19% for predicting no change", "least_change_taken_as_resolved": "7%"}, "dielectric constant κ": {"bar": "missed, with an error in a change of 37% (45% among films), against a bar of 15% and 90% for predicting no change", "least_change_taken_as_resolved": "57%"}, "Tauc gap": {"bar": "missed, with an error in a change of 23%, against a bar of 9% and 39% for predicting no change", "least_change_taken_as_resolved": "26%"}, "mean bond length": {"bar": "missed, with an error in a change of 2.7% among films, against a bar of 2% and 22% for predicting no change", "least_change_taken_as_resolved": "4%"}, "mean coordination number": {"bar": "missed, with an error in a change of 13% (15% among films), against a bar of 10% and 69% for predicting no change", "least_change_taken_as_resolved": "17%"}}}, "atoms_in_the_cell": {"Al": 22, "La": 12, "O": 63, "Si": 6}, "density_g_per_cm3": 4.171, "youngs_modulus_gpa": 99.645, "mean_coordination": 5.125, "mean_bond_length_angstrom": 2.1, "formation_energy_ev_per_atom": -3.387, "static_dielectric_constant": 12.453, "refractive_index": 1.773, "tauc_gap_ev": 6.274, "bulk_modulus_gpa": 76.176, "shear_modulus_gpa": 38.864, "electronic_dielectric_constant": 3.087, "hse06_gap_between_levels_at_gamma_ev": 5.544, "failures": [], "structure_from_the_learned_potential": {"cubic_cell_side_angstrom": 11.107, "positions_angstrom": {"Al": [[2.791, 2.305, 8.118], [8.99, 3.994, 1.678], [4.009, 6.942, 6.25], [10.979, 9.335, 3.133], [8.09, 2.241, 4.312], [7.275, 10.125, 6.972], [9.566, 1.403, 0.409], [10.404, 7.902, 8.047], [6.201, 8.393, 4.765], [0.277, 4.178, 7.629], [1.591, 5.895, 5.507], [6.613, 4.495, 0.116], [9.212, 3.636, 9.585], [8.079, 10.322, 3.842], [0.253, 6.358, 2.531], [4.161, 5.382, 10.097], [2.883, 5.861, 1.844], [1.331, 9.749, 6.051], [4.097, 10.334, 7.429], [10.79, 0.613, 4.675], [8.479, 3.979, 6.494], [8.2, 10.399, 0.875]], "La": [[6.865, 6.328, 7.947], [0.503, 8.882, 10.941], [0.205, 3.575, 3.825], [10.679, 0.304, 8.304], [3.028, 8.667, 3.291], [6.336, 1.89, 7.929], [3.487, 0.367, 10.575], [6.135, 7.889, 1.433], [1.447, 3.646, 11.02], [4.94, 0.733, 3.879], [6.058, 4.977, 3.576], [9.147, 6.879, 4.868]], "O": [[2.253, 4.24, 5.224], [3.526, 4.935, 0.541], [8.266, 0.322, 7.54], [8.02, 3.534, 3.114], [7.211, 8.851, 8.18], [5.873, 1.323, 10.135], [4.265, 9.492, 8.992], [4.084, 9.037, 0.456], [1.885, 1.454, 1.059], [8.37, 4.121, 11.085], [7.408, 9.419, 10.797], [9.832, 10.444, 3.894], [3.072, 9.816, 6.125], [4.924, 7.035, 10.049], [5.247, 9.391, 3.719], [3.158, 7.179, 7.714], [4.534, 3.124, 4.384], [0.968, 9.14, 4.452], [4.256, 6.571, 2.682], [7.394, 2.739, 5.839], [5.239, 0.67, 1.499], [1.493, 4.793, 2.243], [2.442, 7.75, 9.981], [0.289, 6.039, 4.362], [7.797, 1.052, 0.832], [9.627, 1.927, 9.853], [10.183, 2.676, 1.435], [4.621, 5.286, 5.894], [9.18, 7.127, 7.114], [7.669, 5.369, 5.77], [9.751, 1.968, 4.675], [6.965, 7.177, 3.766], [5.678, 10.879, 6.766], [1.673, 7.218, 1.769], [6.081, 3.105, 1.042], [2.56, 5.243, 9.306], [7.632, 9.384, 5.314], [9.862, 10.779, 0.543], [8.09, 3.865, 8.227], [0.291, 9.06, 7.249], [2.759, 7.079, 5.06], [1.151, 5.716, 7.211], [2.998, 2.57, 9.848], [1.195, 10.665, 9.861], [1.125, 2.636, 7.741], [0.393, 7.073, 9.12], [3.968, 3.026, 6.999], [7.923, 7.03, 9.853], [6.666, 5.694, 1.377], [3.511, 0.713, 8.137], [9.625, 9.023, 9.286], [10.212, 4.124, 6.286], [0.84, 1.232, 3.494], [3.04, 11.077, 2.98], [7.756, 9.574, 2.318], [5.718, 4.628, 9.701], [10.327, 7.861, 2.568], [5.523, 7.774, 6.23], [0.949, 10.143, 1.97], [10.765, 4.331, 9.282], [0.521, 0.241, 6.114], [7.305, 0.755, 3.884], [9.988, 5.236, 2.34]], "Si": [[3.948, 8.342, 10.087], [8.052, 8.599, 9.554], [1.672, 0.493, 2.314], [3.814, 3.879, 5.629], [6.218, 1.571, 0.601], [1.932, 6.621, 8.645]]}}, "structure_relaxed_by_dft": {"cubic_cell_side_angstrom": 11.102, "positions_angstrom": {"Al": [[2.794, 2.299, 8.108], [8.977, 4.007, 1.673], [3.997, 6.964, 6.241], [10.976, 9.338, 3.123], [8.091, 2.241, 4.32], [7.276, 10.115, 6.966], [9.579, 1.407, 0.421], [10.388, 7.882, 8.057], [6.199, 8.395, 4.763], [0.282, 4.181, 7.626], [1.583, 5.9, 5.497], [6.611, 4.497, 0.109], [9.212, 3.632, 9.58], [8.086, 10.32, 3.842], [0.247, 6.364, 2.526], [4.154, 5.357, 10.08], [2.886, 5.85, 1.835], [1.334, 9.716, 6.048], [4.1, 10.317, 7.425], [10.789, 0.613, 4.694], [8.475, 3.986, 6.49], [8.195, 10.404, 0.882]], "La": [[6.845, 6.328, 7.946], [0.494, 8.855, 10.959], [0.183, 3.579, 3.808], [10.681, 0.285, 8.315], [3.032, 8.672, 3.258], [6.339, 1.881, 7.911], [3.502, 0.358, 10.564], [6.147, 7.878, 1.425], [1.445, 3.628, 11.009], [4.947, 0.742, 3.862], [6.059, 4.985, 3.591], [9.147, 6.892, 4.881]], "O": [[2.242, 4.241, 5.221], [3.526, 4.92, 0.534], [8.272, 0.316, 7.541], [8.035, 3.538, 3.127], [7.196, 8.853, 8.182], [5.888, 1.344, 10.125], [4.265, 9.488, 8.998], [4.07, 9.028, 0.467], [1.88, 1.45, 1.046], [8.363, 4.108, 11.074], [7.396, 9.439, 10.794], [9.836, 10.438, 3.904], [3.072, 9.779, 6.135], [4.911, 7.018, 10.044], [5.237, 9.389, 3.721], [3.155, 7.181, 7.712], [4.54, 3.134, 4.382], [0.967, 9.122, 4.442], [4.264, 6.57, 2.665], [7.383, 2.751, 5.835], [5.244, 0.669, 1.487], [1.489, 4.789, 2.232], [2.431, 7.739, 9.979], [0.28, 6.055, 4.353], [7.805, 1.065, 0.836], [9.654, 1.929, 9.859], [10.186, 2.696, 1.438], [4.609, 5.299, 5.902], [9.149, 7.119, 7.132], [7.658, 5.37, 5.755], [9.748, 1.967, 4.703], [6.969, 7.183, 3.763], [5.679, 10.867, 6.756], [1.676, 7.21, 1.758], [6.083, 3.117, 1.05], [2.555, 5.232, 9.291], [7.633, 9.382, 5.311], [9.864, 10.774, 0.559], [8.087, 3.856, 8.222], [0.278, 9.013, 7.224], [2.755, 7.081, 5.042], [1.145, 5.727, 7.205], [3.005, 2.561, 9.838], [1.193, 10.633, 9.862], [1.126, 2.636, 7.743], [0.384, 7.059, 9.131], [3.968, 3.027, 6.995], [7.882, 7.031, 9.872], [6.689, 5.689, 1.377], [3.52, 0.708, 8.126], [9.615, 9.004, 9.294], [10.207, 4.139, 6.284], [0.818, 1.234, 3.488], [3.037, 11.097, 2.992], [7.757, 9.57, 2.323], [5.719, 4.619, 9.685], [10.33, 7.872, 2.532], [5.525, 7.778, 6.229], [0.966, 10.136, 1.966], [10.759, 4.34, 9.277], [0.536, 0.219, 6.123], [7.312, 0.756, 3.887], [9.978, 5.248, 2.333]], "Si": [[3.942, 8.332, 10.087], [8.032, 8.601, 9.558], [1.665, 0.501, 2.314], [3.807, 3.889, 5.629], [6.225, 1.583, 0.601], [1.926, 6.62, 8.642]]}}, "run_times": ["melt and quench on the learned potential PET-MAD-S 1.6, 6 runs (98 to 103 atoms): 4,817 to 7,518 s each on 4 vCPUs (AMD EPYC, Intel Xeon).", "r²SCAN+rVV10 relaxation in VASP, 6 runs (98 to 103 atoms): 272 to 1,477 s each on 16 vCPUs (AMD EPYC, Intel Xeon).", "r²SCAN response to a field in VASP, 4 runs (98 to 103 atoms): 1,486 to 3,408 s each on 16 vCPUs (AMD EPYC, Intel Xeon).", "r²SCAN+rVV10 force constants in VASP, 4 runs (98 to 103 atoms): 542 to 1,294 s each on 16 vCPUs (AMD EPYC, Intel Xeon).", "r²SCAN+rVV10 elastic constants in VASP, 6 runs (98 to 103 atoms): 867 to 1,779 s each on 16 vCPUs (AMD EPYC, Intel Xeon).", "HSE06 levels in VASP, 4 runs (98 to 103 atoms): 210 to 296 s each on 16 vCPUs (AMD EPYC, Intel Xeon).", "r²SCAN optical spectrum in VASP, 4 runs (98 to 103 atoms): 618 to 1,117 s each on 16 vCPUs (AMD EPYC)."]}